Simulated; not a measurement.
{"formula": "CsEr6CI12", "space_group": "R-3", "property": "electric field gradients and quadrupole couplings", "method": {"name": "r²SCAN+rVV10", "program": "our DFT code", "known_error": "In our tests on 74 crystals, none a known magnet or with a U, 83 quadrupole couplings lay typically 10% from the measured ones, but small ones can be far off, and in four salts with nearly degenerate d orbitals Fe's Mössbauer splittings were mostly 1.6 to 3 times too large."}, "notes": ["The gradients are for atoms at rest. Vzz is the tensor's principal value of largest size. A coupling is the size of eQVzz/h, for the isotope's tabulated quadrupole moment Q (Stone, IAEA, INDC(NDS)-0833, 2021). A site's number counts its element's sites in the structure's order.", "Spin–orbit coupling is left out, which can move the gradients at and beside I. In our tests it moved some heavy elements' by next to nothing, and Bi's in Bi₂Se₃ by over half.", "The gradients are those of the magnetic state, whose order, uneven filling of the orbitals or slight distortion can give a site a gradient or an asymmetry that the structure's symmetry forbids. Where it makes a site's atoms differ, the largest is given. An NQR line leaves out the hyperfine field of that order, which would split it.", "Any hyperfine field from the 4f moments of Er is left out.", "The remaining notes are on the crystal's structure and ground state.", "Er is calculated as trivalent, with its 4f electrons held in the core, so their moment and levels are left out. Its PAW file is pslibrary's, regenerated with an added f projector that was set by agreement with VASP.", "The ground state's values with spin–orbit coupling are our DFT code's without it, plus the changes that VASP finds in r²SCAN, since our DFT code can't add it with our PAW files that hold 4f electrons in the core.", "r²SCAN+rVV10 can choose the wrong magnetic order, or give one to a crystal that really has none."], "caution": "Some of these results are doubtful; see the notes after them.", "structure": {"cell": {"a": 10.992, "c": 20.319}, "sites": [["Cs", "3a", 0, 0, 0], ["Er", "18f", 0.041, 0.2014, 0.43], ["C", "3b", 0, 0, 0.5], ["I", "18f", 0.0471, 0.241, 0.6707], ["I", "18f", 0.049, 0.2362, 0.1647]], "relaxed_in": "r²SCAN+rVV10", "starting_structure": "a measured one from the Crystallography Open Database"}, "values": {"sites": {"Cs": {"Vzz_1e21_V_per_m2": -1.11, "asymmetry": 0.0, "isotope": "133Cs", "quadrupole_coupling_size_MHz": 0.092, "highest_NQR_line_MHz": 0.02}, "Er": {"Vzz_1e21_V_per_m2": null}, "C": {"Vzz_1e21_V_per_m2": 0.106, "asymmetry": 0.0}, "I1": {"Vzz_1e21_V_per_m2": -21.5, "asymmetry": 0.83, "Vzz_axis": "at 83° to its shortest bond (to Er)", "isotope": "127I", "quadrupole_coupling_size_MHz": 357, "highest_NQR_line_MHz": 97.1}, "I2": {"Vzz_1e21_V_per_m2": -16.3, "asymmetry": 0.79, "Vzz_axis": "at 87° to its shortest bond (to Er)", "isotope": "127I", "quadrupole_coupling_size_MHz": 270, "highest_NQR_line_MHz": 74.0}}}, "ground_state": {"method": "r²SCAN+rVV10", "program": "our DFT code", "energy_above_hull_meV_per_atom": 3, "magnetic_order_without_4f_moments": "antiferromagnetic"}, "notes_on_the_results": {"notes": ["In 10²¹ V/m², Vzz comes out as +4.61 (asymmetry 0.82) at Er. That isn't given as a value, since the 4f electrons are frozen as a round shell, which leaves out their own gradient.", "By Löwdin's projections, I1's p orbital along the axis of Vzz holds 1.86 electrons, and the two across it 1.72 each on average; I2's p orbital along the axis of Vzz holds 1.84 electrons, and the two across it 1.72 each on average. These counts move charge from anions to cations, so they compare only between sites with like neighbours, and to about 0.03 electron. In our tests an imbalance of under 0.2 electron followed the gradient poorly.", "Where the asymmetry is near 1, Vzz's sign and axis say little.", "The remaining notes are on the crystal's structure and ground state.", "Where a spin is spread over several atoms, as here, the gap in r²SCAN+rVV10 was typically about half of HSE06's in our tests."]}, "run_times": {"this_property": ["Our DFT code, r²SCAN+rVV10 single point with electric field gradients (40 atoms, 32 k-points, spin-polarised): 3.4 min on 16 vCPUs (AMD EPYC).", "Our DFT code, r²SCAN+rVV10 single point (40 atoms, 32 k-points, spin-polarised): 4.0 min on 16 vCPUs (AMD EPYC).", "Together these used 2.0 vCPU-hours."]}}